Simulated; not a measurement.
{"formula": "RbKNa2Te2", "space_group": "P4mm", "property": "band gap", "method": {"name": "HSE06, without phonons or spin–orbit coupling, but for the values that name the coupling", "program": "dft", "known_error": "In our tests on 150 semiconductors to which it gave 1 to 4 eV, HSE06 missed the measured gap by 0.3 eV on average, and was up to about 1 eV too narrow in ionic ones."}, "notes": ["The change that spin–orbit coupling makes to the gap is from HSE06 made self-consistent with it.", "In our tests on 16 gaps under 4 eV, HSE06 with the coupling was 0.2 eV narrower than measured on average, and it can be 1 eV narrower in an ionic crystal."], "values": {"band_gap_eV": 2.83, "gap_type": "direct", "valence_top_at": "Γ", "conduction_bottom_at": "Γ", "least_direct_gap_eV": 2.83, "band_gap_with_spin_orbit_eV": 2.57, "gap_type_with_spin_orbit": "indirect, but nearly direct", "least_direct_gap_with_spin_orbit_eV": 2.58}, "structure": {"cell": {"a": 5.076, "c": 8.264}, "sites": [["Rb", "1a", 0, 0, 0], ["K", "1b", 0.5, 0.5, 0.3069], ["Na", "2c", 0.5, 0, 0.6535], ["Te", "1a", 0, 0, 0.4349], ["Te", "1b", 0.5, 0.5, 0.8732]], "relaxed_in": "r²SCAN+rVV10", "starting_structure": "a calculated one from the Open Quantum Materials Database"}, "ground_state": {"method": "r²SCAN+rVV10", "program": "dft", "energy_above_hull_meV_per_atom": 9, "band_gap_eV": 2.56, "band_gap_with_spin_orbit_eV": 2.32, "magnetic_order": "none"}, "notes_on_the_results": {"notes": ["The valence bands are as high at Z, to within 0.01 eV."]}, "run_times": {"this_property": ["HSE06 single point with band energies, 2 runs (6 atoms): 4 s (18 k-points, bands at 1 k-point) and 9 s (75 k-points, bands at 3 k-points) on 16 vCPUs (AMD EPYC).", "HSE06+SOC single point with band energies (6 atoms, 18 k-points, bands at 1 k-point): 20 s on 16 vCPUs (AMD EPYC).", "Together these used 8.8 vCPU-minutes."]}}